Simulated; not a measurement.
{"material": "Cmcm LaRh(010) on Fm-3m Rh(110)", "family": "joints between two conductors", "design": {"substrate": "Rh", "film": "LaRh", "fit": 1}, "method": "One abrupt interface between two stoichiometric slabs in vacuum, at 0 K, with the film strained to the substrate. Indices are on the axes of each space group's standard setting. Each crystal was relaxed beforehand in r²SCAN+rVV10 in VASP. The learned potential PET-MAD ranked its faces and endings, and with D3 chose the arrangement, and but for magnetic metals and some other magnets set the film's thinning and inner displacements and each slab's far face, which DFT holds as they are. r²SCAN+rVV10 in our DFT code (PAW, 480 eV, dipole correction) relaxed up to 6 Å on each side of the interface, and the same atoms of each slab alone, for up to three pairs of endings. The values are those of the pair with the highest work of separation less the cost of its two cuts, which is the potential's less what the bare slabs gain in DFT.", "check_against_measurements": {"summary": "The works were compared with published values for 30 pairs. The 6 pairs of solid elements, whose values rest on estimated surface energies, were 0.27 J/m² off (root mean square), but the 24 of a metal on a carbide, nitride or boride, mostly measured as liquid drops and then raised by 28% (the median by which the solid metals' calculated surface energies exceed their liquids' measured surface tensions), were 1.3 J/m² too high on average, and their differences hardly beat predicting none (1.15 against 1.26 J/m²). The work functions of 41 faces, nearly all of elements, were 0.31 eV off, and 0.11 eV too low on average. Works between other compounds, and the distance, are unchecked. About a fifth of the library was added after this comparison: most of its magnets, ordered alloys and semimetals, every crystal of over 24 atoms, and those with Pr, Nd or a noble gas.", "properties": {"work of separation": {"bar": "missed, with an error in a change of 1.18 J/m², against a bar of 0.45 and 1.44 for predicting no change", "least_change_taken_as_resolved": "1.45 J/m²"}, "contact potential": {"bar": "missed, with an error in a change of 0.41 eV, against a bar of 0.30 and 0.82 for predicting no change", "least_change_taken_as_resolved": "0.45 eV"}}}, "warnings": ["Nothing tests how far the two crystals would react in time, or whether this interface could be grown. Other faces, endings or oxygen contents can give very different values."], "substrate": {"formula": "Rh", "space_group": "Fm-3m", "lattice_lengths_A": [3.795, 3.795, 3.795], "face": "(110)", "cells_in_the_ending": 1, "outer_planes_before_relaxing": "Rh, Rh at 1.3 Å, Rh at 2.7 Å", "bare_work_function_eV": 4.56}, "film": {"formula": "LaRh", "space_group": "Cmcm", "lattice_lengths_A": [3.966, 11.513, 4.098], "face": "(010)", "cells_in_the_ending": 1, "outer_planes_before_relaxing": "La, Rh at 0.6 Å, Rh at 2.6 Å", "on_the_relaxed_bare_face": "each element's outermost atom lies at a depth of 0.0 Å for La and 0.6 Å for Rh", "note": "The lattice lengths are the unstrained crystal's, and the bare levels the strained film's.", "bare_work_function_eV": 2.7}, "fit": "2 cells of LaRh(010) on 3 of Rh(110), with [100] along [001], in 30.5 Å² and 43 atoms; the film is strained by −1.8% and −4.3% in the plane and +4.8% along its normal", "values": {"work_of_separation_J_per_m2": 3.56, "shortest_distance_across_A": 2.79, "contact_potential_eV": -1.86}, "standard_errors": {}, "definitions": {"work_of_separation_J_per_m2": "The energy to part the interface into two relaxed slabs, with the film still strained.", "shortest_distance_across_A": "The shortest distance between an atom of the substrate and one of the film.", "contact_potential_eV": "The film's work function less the substrate's, on the bare faces that join."}, "search": ["the learned potential PET-MAD, with D3's dispersion, relaxed 32 placings, and has a work of separation of 3.83 J/m² for this one", "LaRh ends, before relaxing and in one cell of its face, in La, Rh at 0.6 Å, Rh at 2.6 Å"], "other_endings": [], "bonding": "shortest distance across 2.79 Å (Rh–Rh, the film's atom first); contacts within 1.17 times their covalent radii and 0.7 Å of both atoms' shortest: Rh–Rh 9.8 per nm² at 2.79–2.84 Å, La–Rh 32.7 per nm² at 2.81–3.30 Å", "structure": {"cell_A": [[0.0, 3.794, 0.0], [-8.049, 0.0, 0.0], [0.0, 0.0, 34.56]], "symbols": "Rh Rh Rh Rh Rh Rh Rh Rh Rh Rh Rh Rh Rh Rh Rh Rh Rh Rh Rh Rh Rh Rh Rh Rh Rh Rh Rh La Rh Rh La La Rh Rh La La Rh Rh La La Rh Rh La", "substrate_atoms": 27, "positions_from_the_learned_potential_A": [[-5.36, 3.79, 6.51], [-4.02, 1.9, 7.71], [-2.68, 0.0, 9.07], [-4.02, 1.9, 10.44], [-5.37, 0.0, 11.74], [-4.03, 1.9, 13.08], [-5.37, 0.0, 14.45], [-4.04, 1.9, 15.8], [-5.37, 3.79, 17.12], [-2.68, 3.79, 6.51], [-1.34, 1.9, 7.71], [-8.05, 0.0, 9.07], [-1.34, 1.9, 10.44], [-2.68, 0.0, 11.74], [-1.34, 1.9, 13.08], [-2.69, 3.79, 14.42], [-1.34, 1.9, 15.76], [-2.65, 3.79, 17.05], [-8.04, 3.79, 6.51], [-6.71, 1.9, 7.71], [-5.36, 0.0, 9.07], [-6.71, 1.9, 10.44], [0.0, 0.0, 11.74], [-6.7, 1.9, 13.08], [-8.04, 0.0, 14.42], [-6.69, 1.9, 15.8], [-0.03, 3.79, 17.05], [-5.37, 3.78, 28.05], [-3.36, 1.88, 27.45], [-5.37, 1.89, 25.37], [-3.36, 3.79, 24.82], [-5.37, 1.89, 22.21], [-3.29, 3.79, 21.66], [-5.38, 3.79, 19.85], [-3.41, 1.9, 18.97], [-1.34, 3.78, 28.05], [-7.39, 1.88, 27.45], [-1.35, 1.89, 25.37], [-7.39, 3.79, 24.82], [-1.35, 1.9, 22.15], [-7.46, 0.0, 21.66], [-1.35, 0.0, 19.52], [-7.34, 1.9, 18.97]], "relaxed_positions_A": [[-5.36, 3.79, 6.51], [-4.02, 1.9, 7.71], [-2.68, 0.0, 9.07], [-4.02, 1.9, 10.44], [-5.37, 0.0, 11.74], [-4.03, 1.9, 13.09], [-5.37, 0.0, 14.45], [-4.04, 1.9, 15.8], [-5.37, 3.79, 17.12], [-2.68, 3.79, 6.51], [-1.34, 1.9, 7.71], [-8.05, 0.0, 9.07], [-1.34, 1.9, 10.44], [-2.68, 0.0, 11.74], [-1.34, 1.9, 13.09], [-2.69, 3.79, 14.43], [-1.34, 1.9, 15.75], [-2.64, 3.79, 17.06], [-8.04, 3.79, 6.51], [-6.71, 1.9, 7.71], [-5.36, 0.0, 9.07], [-6.71, 1.9, 10.44], [0.0, 0.0, 11.74], [-6.71, 1.9, 13.09], [-8.04, 0.0, 14.43], [-6.7, 1.9, 15.8], [-0.04, 3.79, 17.06], [-5.37, 3.78, 28.26], [-3.36, 1.88, 27.66], [-5.37, 1.9, 25.58], [-3.36, 3.79, 25.03], [-5.37, 1.9, 22.36], [-3.31, 3.79, 21.72], [-5.37, 3.79, 19.92], [-3.43, 1.9, 18.99], [-1.34, 3.78, 28.26], [-7.39, 1.88, 27.66], [-1.35, 1.9, 25.58], [-7.38, 3.79, 25.03], [-1.35, 1.9, 22.26], [-7.43, 0.0, 21.72], [-1.35, -0.0, 19.58], [-7.32, 1.9, 18.99]], "largest_force_eV_per_A": 0.041}, "run_times": ["structure search with the learned potential PET-MAD and D3 (43 atoms): 100 s on 16 vCPUs (AMD EPYC).", "r²SCAN+rVV10 relaxation of a slab in our DFT code, 2 runs (27 to 43 atoms): 66 to 148 s each on 16 vCPUs (Intel Xeon).", "r²SCAN+rVV10 single point of a slab in our DFT code, 2 runs (27 to 43 atoms): 19 to 90 s each on 16 vCPUs (AMD EPYC, Intel Xeon).", "r²SCAN+rVV10 relaxation of a slab in our DFT code (16 atoms): 75 s on 16 vCPUs (Intel Xeon).", "r²SCAN+rVV10 single point of a slab in our DFT code (16 atoms): 64 s on 16 vCPUs (Intel Xeon)."]}